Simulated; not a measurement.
{"formula": "NaSrCrO4", "space_group": "P2_1/m", "property": "magnetic ordering temperature, exchange couplings and magnons", "method": {"name": "r²SCAN+U (U = 1 eV on Cr) fit to collinear orders' energies, with a classical Monte Carlo", "program": "The DFT code and UppASD 6.0.2", "known_error": "On oxides and fluorides with a U it was mostly too low, and came within a quarter of the measured ordering temperature for 7 of 9 in our first test but only 1 of 11 in a second, where it gave 0.1 to 2 times the measured one, and it was far too high for a ferromagnetic iodide."}, "notes": ["These values belong to the calculated collinear order, which may well not be the real one, and another order would have others.", "The couplings are from the energies of collinear orders, with the relaxed crystal held. 21 runs were made, in cells of up to 28 atoms. The k-meshes have 45 to 100 points.", "The model leaves out anisotropy, which can hold a collinear order against a small gain.", "The Curie–Weiss temperature is much rougher than an ordering temperature, and can have the wrong sign where couplings compete.", "A coupling's neighbours are the number of such pairs that an atom of its first site has, on average.", "With the same couplings, quantum spins S would have mean-field and Curie–Weiss temperatures (S + 1)/S times as large as these classical ones.", "With a U the couplings and magnons may still be too strong. Classical spins order too low, which can hide that in the temperature.", "The remaining notes are on the crystal's structure and ground state.", "r²SCAN+U can choose the wrong magnetic order, or give one to a crystal that really has none."], "caution": "Some of these results are doubtful; see the notes after them.", "structure": {"cell": {"a": 5.645, "b": 5.76, "c": 6.739, "beta": 109.94}, "sites": [["Na", "2e", 0.1505, 0.25, 0.017], ["Sr", "2e", 0.2691, 0.25, 0.5566], ["Cr", "2e", 0.7253, 0.25, 0.1793], ["O", "2e", 0.5406, 0.25, 0.3315], ["O", "2e", 0.5912, 0.25, 0.9192], ["O", "4f", 0.0643, 0.5222, 0.7453]], "relaxed_in": "r²SCAN+U (U = 1 eV on Cr)", "starting_structure": "a calculated one from the Alexandria database"}, "values": {"curie_temperature_K": null, "mean_field_temperature_K": null, "curie_weiss_temperature_K": 4.4, "model_keeps_the_order": false, "magnon_bandwidth_meV": null, "mean_spins_with_what_they_induce_μB": {"Cr": 1.0}, "chief_couplings": [{"pair": "Cr–Cr", "distance_Å": 4.05, "neighbours": 2, "J_meV": 0.64}, {"pair": "Cr–Cr", "distance_Å": 5.24, "neighbours": 2, "J_meV": 0.02}, {"pair": "Cr–Cr", "distance_Å": 5.37, "neighbours": 2, "J_meV": -0.09}, {"pair": "Cr–Cr", "distance_Å": 5.64, "neighbours": 2, "J_meV": -0.07}, {"pair": "Cr–Cr", "distance_Å": 5.76, "neighbours": 2, "J_meV": -0.15}, {"pair": "Cr–Cr", "distance_Å": 6.4, "neighbours": 2, "J_meV": 0.1}, {"pair": "Cr–Cr", "distance_Å": 6.74, "neighbours": 2, "J_meV": -0.04}, {"pair": "Cr–Cr", "distance_Å": 7.16, "neighbours": 2, "J_meV": 0.16}]}, "ground_state": {"method": "r²SCAN+U", "program": "dft", "energy_above_hull_meV_per_atom": 26, "magnetic_order": "ferromagnetic", "kind_of_order_is_decided_in_this_method": false}, "notes_on_the_results": {"notes": ["They are fitted to E = −Σ J e·e over pairs of unit vectors, so a positive J favours parallel spins. There are 9 couplings, out to 8.1 Å, which take in those of longer bonds. Of the couplings, 1 is too small to tell from none, and taken as none. The fit misses the energies by 0.01 meV per spin, where those energies span 1.9 meV per spin. One of the orders lies 0.20 meV per spin below the calculated order.", "All of one atom's couplings add up to: Cr +1.14 meV.", "Cooled in UppASD, the model ends in a spiral or canted state, 0.20 meV per spin below this order. That gain is 25.9% of the cooled state's energy. In that state the Cr–Cr pairs at 5.37 Å that are parallel in this order have a mean cosine of −1.00, and the Cr–Cr pairs at 6.40 Å that are parallel in this order have a mean cosine of −0.97.", "In a classical Monte Carlo (UppASD) the cooled state orders at 2.9 K, against 6.0 K in mean field. Since that state isn't the collinear order that was calculated, neither of its temperatures is given as a value. In one direction the order has next to no stiffness, so the Monte Carlo's figure depends much on the shape of the sample that was simulated, and isn't given as a value.", "The remaining notes are on the crystal's structure and ground state.", "The magnetic order is undecided, since the lowest states are too close to rank with confidence.", "The gap depends on the order: in r²SCAN+U and on the same k-points, another state, with opposed spins and no net moment, has a gap that is 0.12 eV wider.", "In our tests on oxides of tetravalent or pentavalent Cr, so narrow a gap in r²SCAN with a U was typically a quarter of HSE06's. So it may be several times too narrow, though the only one that we could set against measurement was too wide."]}, "run_times": {"this_property": ["r²SCAN+U single point, 21 runs (spin-polarised): from 7 s (14 atoms, 100 k-points) to 63 s (28 atoms, 48 k-points) on 16 vCPUs (Intel Xeon), summing to 7.2 min.", "UppASD, classical Heisenberg Monte Carlo temperature scan with the model's ground state (2 spins and 16 couplings per cell, supercells of some thousands of spins): 34 s on 16 vCPUs (AMD EPYC).", "Together these used 2.1 vCPU-hours."]}}